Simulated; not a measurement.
{"formula": "SrBiO2I", "space_group": "Cmcm", "property": "band gap under pressure", "method": {"name": "r²SCAN, from cells of slightly less and more volume with the shape and atoms relaxed, at 0 K", "program": "dft", "known_error": "In our tests of r²SCAN on nine mostly stiff crystals without moments, the gap's dE/d ln V was on average 1.0 eV from the measured one and its dE/dP 7 meV per GPa, though a soft crystal's error per GPa can be many times that."}, "notes": ["The slopes leave out spin–orbit coupling, which can change them.", "The remaining notes are on the crystal's structure and ground state.", "With spin–orbit coupling a gap in r²SCAN is usually too narrow, so it needn't be nearer the real one than the gap without."], "caution": "Some of these results are doubtful; see the notes after them.", "values": {"gap_slope_with_pressure_meV_per_GPa": -40.1, "gap_slope_with_log_volume_eV": 1.5, "least_direct_gap_slope_with_log_volume_eV": -0.82, "hydrostatic_bulk_modulus_GPa": 37.3}, "structure": {"cell": {"a": 5.906, "b": 13.7, "c": 5.765}, "sites": [["Sr", "4c", 0, 0.093, 0.25], ["Bi", "4c", 0, 0.427, 0.25], ["O", "8e", 0.27, 0, 0], ["I", "4c", 0, 0.7558, 0.25]], "relaxed_in": "r²SCAN", "starting_structure": "a measured one from the Crystallography Open Database"}, "ground_state": {"method": "r²SCAN", "program": "dft", "energy_above_hull_meV_per_atom": 0, "band_gap_eV": 3.34, "band_gap_with_spin_orbit_eV": 3.14, "magnetic_order": "none"}, "notes_on_the_results": {"notes": ["With 2% less and more volume (steps of 0.02 in ln V), and the shape and atoms relaxed, the pressure changes by +0.78 and −0.71 GPa, which is a bulk modulus of 37.3 GPa. Each 1% of volume changes a by 0.20%, b by 0.66% and c by 0.13%.", "The r²SCAN gap changes by −28 meV when squeezed and by +31 meV when stretched, so dE/d ln V is 1.50 eV and dE/dP is −40.1 meV per GPa.", "The least direct gap changes by +14 meV when squeezed and by −19 meV when stretched, so its dE/d ln V is −0.82 eV and its dE/dP is 21.8 meV per GPa.", "A slope of under 1 eV in the volume is within the method's error, so even its sign is unsure.", "The remaining notes are on the crystal's structure and ground state.", "Without spin–orbit coupling, a wide gap in r²SCAN of an oxide of Bi is typically within about 10% of the measured edge of absorption."]}, "run_times": {"this_property": ["r²SCAN relaxation in a fixed cell, 6 runs (10 atoms, 160 k-points): from 7 s (1 step) to 15 s (4 steps) on 16 vCPUs (AMD EPYC), summing to 64 s.", "r²SCAN single point with band energies, 3 runs (10 atoms, bands at 37 k-points): from 12 s (48 k-points) to 14 s (36 k-points) on 4 vCPUs (AMD EPYC), summing to 39 s.", "Together these used 20 vCPU-minutes."]}}